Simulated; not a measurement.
{"formula": "AgRu(SO4)2", "space_group": "C2/m", "property": "band gap and magnetic moments under pressure", "method": {"name": "r²SCAN, from cells of slightly less and more volume with the shape and atoms relaxed, at 0 K", "program": "dft", "known_error": "In our tests of r²SCAN on nine mostly stiff crystals without moments, the gap's dE/d ln V was on average 1.0 eV from the measured one and its dE/dP 7 meV per GPa, though a soft crystal's error per GPa can be many times that, and those tests say nothing of a magnet's slopes."}, "notes": ["The remaining notes are on the crystal's structure and ground state.", "r²SCAN can choose the wrong magnetic order, or give one to a crystal that really has none."], "caution": "Some of these results are doubtful; see the notes after them.", "values": {"gap_slope_with_pressure_meV_per_GPa": 4.5, "gap_slope_with_log_volume_eV": -0.18, "least_direct_gap_slope_with_log_volume_eV": -0.13, "log_moment_slope_with_log_volume": -0.02, "hydrostatic_bulk_modulus_GPa": 40.1}, "structure": {"cell": {"a": 8.05, "b": 5.175, "c": 7.312, "beta": 89.38}, "sites": [["Ag", "2a", 0, 0, 0], ["Ru", "2c", 0, 0, 0.5], ["S", "4i", 0.3619, 0, 0.2859], ["O", "4i", 0.252, 0, 0.4476], ["O", "4i", 0.2829, 0, 0.1099], ["O", "8j", 0.0248, 0.2666, 0.7026]], "relaxed_in": "r²SCAN", "starting_structure": "a calculated one, made by putting other elements into a structure from the Materials Project or the Crystallography Open Database and relaxing it with the learned potential PET-OMat"}, "ground_state": {"method": "r²SCAN", "program": "dft", "energy_above_hull_meV_per_atom": 0, "band_gap_eV": 0.74, "magnetic_order": "antiferromagnetic"}, "notes_on_the_results": {"notes": ["With 2% less and more volume (steps of 0.02 in ln V), and the shape and atoms relaxed, in the same magnetic order, the pressure changes by +0.88 and −0.73 GPa, which is a bulk modulus of 40.1 GPa. Each 1% of volume changes a by 0.37%, b by 0.07% and c by 0.55%, and the angles too.", "The r²SCAN gap changes by +4 meV when squeezed and by −4 meV when stretched, so dE/d ln V is −0.18 eV and dE/dP is 4.5 meV per GPa.", "The least direct gap changes by +3 meV when squeezed and by −3 meV when stretched, so its dE/d ln V is −0.13 eV and its dE/dP is 3.3 meV per GPa.", "The integral of the spin density's size, which is 0.09 μB per atom, changes by 0.00% when squeezed and by −0.06% when stretched, so d ln m/d ln V is −0.02.", "A slope of under 1 eV in the volume is within the method's error, so even its sign is unsure.", "The remaining notes are on the crystal's structure and ground state.", "Without a U, the gap in r²SCAN of a compound with moments on an open d shell can be several times too narrow.", "The ground state leaves out spin–orbit coupling, which is strong on Ru, and can change or remove the moments, and with them the order and any gap."]}, "run_times": {"this_property": ["r²SCAN relaxation in a fixed cell, 11 runs (24 atoms, 144 k-points, spin-polarised): from 49 s (4 steps) to 1.8 min (6 steps) on 16 vCPUs (AMD EPYC), summing to 13 min.", "r²SCAN single point with band energies, 3 runs (24 atoms, 144 k-points, spin-polarised): from 28 s (bands at 37 k-points) to 41 s (bands at 68 k-points) on 16 vCPUs (AMD EPYC), summing to 1.7 min.", "Together these used 4.0 vCPU-hours."]}}